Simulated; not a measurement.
{"fragment": "PO", "formula": "PO", "face": "Mo(321)", "about": "Part of a survey of atoms and small clusters of C, B, Si and P, some with N or O, which a precursor or co-reactant might leave in the thermal atomic layer deposition of Mo on itself. The slab was cut from the crystal at rev-vdW-DF2's lattice (a = 3.149 Å), and is 8.2 Å thick, with its lowest 45% of atoms held. It has narrow (110) terraces, between close-packed steps. In rev-vdW-DF2's tests of this slab with Cl, CO and an adatom, a finer k-mesh than the energies' moved an energy of adsorption by up to 0.02 eV (0.9%), a wider cell (where the site was the same) by 0.010 eV (0.5%), and more held layers by 0.007 eV (0.4%), where the percentages are of those energies' mean size.", "method": "Plane-wave PAW DFT. rev-vdW-DF2 made the structures and vibrations, from starts that learned potentials proposed, and r²SCAN+rVV10, optB88-vdW and RPBE are single points on those structures. optB88-vdW is close kin to rev-vdW-DF2, so their agreement shows little, and RPBE has no dispersion, so it binds large fragments too weakly. A star marks what is adsorbed. Each fragment is alone in its cell on a clean face, where a film that grows is crowded and rough. Energies are electronic, with no zero-point energy unless they say so. The slab is Mo66, with its lowest 30 atoms held, in a cell of 1.11 nm² by 22.5 Å, with a dipole correction. Its k-mesh is 2×2 shifted for structures and 3×3 for energies, which are extrapolated from a Gaussian smearing of 0.2 eV. Each energy had a search for lower electronic states. rev-vdW-DF2's also tested for a magnet, and the other methods have spin only where it found one. Free molecules and solids were relaxed in rev-vdW-DF2 too, in cells and meshes of their own, and each method has one cutoff for them and the slab. Atoms count as bonded within 1.22 times the sum of their covalent radii plus 0.1 Å, and hollows of different stacking aren't told apart. Wavenumbers are with the slab held still, so by the reduced mass the stretch of a bond to one of its atoms is too low, by up to about half where that atom is much the lighter.", "search": "The learned potential PET-MAD relaxed 40 starts, which were made by docking it at random sites. It then tried 16 changes to the lowest. Another learned potential relaxed 48 more starts. DFT relaxed 2 of the proposed structures.", "known_errors": ["Against 9 binding energies of H, O and small molecules on Ru, Rh and Ir, derived from measurements, the mean absolute error was 0.33 eV (29% of the mean size) in rev-vdW-DF2, 0.49 (43%) in r²SCAN+rVV10, 0.33 (29%) in optB88-vdW and 0.29 (25%) in RPBE. In rev-vdW-DF2, all of them were too strong. RPBE's error is mostly that of NH₃ and two alkanes, which it binds too weakly or not at all. In rev-vdW-DF2, 7 differences between them of over 0.2 eV (0.61 on average) were 25% off, and 100% had the right sign. So rev-vdW-DF2 missed our pass mark (0.2 eV and 25%, with differences under 50% off and 85% right in sign). Trends between faces are barely tested. No measured case had a halogen, a precursor or a large ligand, or was on Mo or a compound.", "No measured case had B, Si, P, a bare cluster or a C–C scission, and the error in an energy of formation grows with each atom.", "A random 75 early fragments were searched again, about three times as hard and from another seed. In rev-vdW-DF2 that found a state over 0.1 eV lower (3% of a mean formation energy) in 6 of them, by at most 0.8 eV. The larger ones among them had had about 50 to 65 starts on PET-MAD, where later ones have 112."], "first_starts_that_became_something_else_on_PET-MAD": {"O* + P*": 9}, "formation_energy_eV": {"reaction": "H2O(g) + PH3(g) → PO* + 2.5 H2(g)", "rev-vdW-DF2": -3.05, "r²SCAN+rVV10": -3.22, "optB88-vdW": -3.0, "RPBE": -2.27, "range": "0.95 eV, 33% of their mean size (0.22 eV without RPBE)", "signs": "agree"}, "in_rev-vdW-DF2": {"bonded": "O to 2 Mo; P to 6 Mo", "bonds_to_the_slab_Å": {"O1–Mo(s)": [2.15, 2.16], "P2–Mo(s)": [2.38, 2.47, 2.75, 2.77, 2.82, 3.04]}, "own_bonds_Å": {"O1–P2": 1.76}, "bader_charge_e": -1.22, "bader_charges_e": {"O1": -1.23, "P2": 0.01}, "work_function_eV": {"clean": 4.45, "with_it": 4.59}, "d_band_centre_of_the_bonded_atoms_when_clean_eV": -0.2, "largest_move_of_a_slab_atom_Å": 0.17, "wavenumbers_cm-1": "140 185 248 268 308 524", "poses_and_their_eV_above_it_on_the_structures_mesh": [["O to 2 Mo; P to 6 Mo", 0.0], ["O to 3 Mo; P to 4 Mo", 0.23]], "structure_Å": "O1 0.00 0.00 1.40; P2 1.25 0.89 0.54; Mo(s) 0.30 -1.63 0.04; Mo(s) -1.70 0.29 0.10; Mo(s) 0.22 1.07 -1.60; Mo(s) 2.27 -0.82 -1.38; Mo(s) 1.20 3.44 -0.67; Mo(s) 3.26 1.61 -0.70"}, "run_times": ["a search for a fragment's poses with the learned potential PET-MAD (68 atoms): 117 s on 16 vCPUs (AMD EPYC).", "relaxations with a learned potential, and not DFT (68 atoms): 7 s on one shared H100.", "rev-vdW-DF2 relaxation of a slab, 3 runs (66 to 68 atoms): 29 to 64 s each on 16 vCPUs (AMD EPYC).", "rev-vdW-DF2 single point on a slab, with a search for lower electronic states, 3 runs (66 to 68 atoms): 15 to 378 s each on 16 vCPUs (AMD EPYC).", "r²SCAN+rVV10 single point on a slab, with a search for lower electronic states, 2 runs (66 to 68 atoms): 109 to 143 s each on 16 vCPUs (AMD EPYC).", "optB88-vdW single point on a slab, with a search for lower electronic states, 2 runs (66 to 68 atoms): 31 to 50 s each on 16 vCPUs (AMD EPYC).", "RPBE single point on a slab, with a search for lower electronic states, 2 runs (66 to 68 atoms): 29 to 36 s each on 16 vCPUs (AMD EPYC).", "rev-vdW-DF2 force constants of an adsorbate by finite differences in the DFT code (68 atoms): 201 s on 16 vCPUs (Intel Xeon)."]}